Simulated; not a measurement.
{"formula": "Li2AuTl", "space_group": "F-43m", "property": "Mössbauer parameters", "of": {"nucleus": "197Au"}, "method": {"name": "r²SCAN", "program": "dft", "known_error": "In our tests on ten salts, and no alloy, its splittings missed the measured ones by 0.4 mm/s on average, and by as much where they were small."}, "notes": ["The parameters are for atoms at rest. They are calculated with harder PAW data than usual. Velocities are for the γ ray of 77.3 keV.", "The line was fitted to shifts from −1.47 to +2.45 mm/s, so one outside that range may be further off.", "The values leave out spin–orbit coupling.", "The remaining notes are on the crystal's structure and ground state.", "A real form can lie above another if it is made at high pressure or temperature. DFT can also misrank two forms, as r²SCAN puts rutile above anatase, and hcp Co above bcc."], "caution": "The crystal's structure or ground state is in some doubt; see the notes after the results.", "values": {"sites": {"Au": {"isomer_shift_mm_per_s": null, "quadrupole_splitting_mm_per_s": 0}}}, "structure": {"cell": {"a": 6.584}, "sites": [["Li", "4a", 0, 0, 0], ["Li", "4c", 0.25, 0.25, 0.25], ["Au", "4b", 0.5, 0.5, 0.5], ["Tl", "4d", 0.75, 0.75, 0.75]], "relaxed_in": "r²SCAN", "starting_structure": "a measured one from the Crystallography Open Database"}, "ground_state": {"method": "r²SCAN", "program": "dft", "energy_above_hull_meV_per_atom": 6, "magnetic_order": "none"}, "notes_on_the_results": {"notes": ["At Au the isomer shift comes out as +3.54 mm/s.", "By Löwdin's projections, Au's d orbitals hold 9.73 electrons. These counts move charge from anions to cations, so they compare only between sites with like neighbours, and to about 0.03 electron.", "The isomer shift is against a source in Pt, from the density at the nucleus by a straight line that is fitted to the measured shifts of 12 sites. It misses those by nearly a fifth of their range, so the shift isn't given as a value.", "The remaining notes are on the crystal's structure and ground state.", "Another structure of this formula, one from the Materials Project in space group Fm-3m, lies 6 meV per atom below the crystal."]}, "run_times": {"this_property": ["r²SCAN single point with electric field gradients, 2 runs (4 atoms, 800 eV cutoff): 27 s (18×18×18 k-mesh) and 60 s (24×24×24 k-mesh) on 4 vCPUs (AMD EPYC).", "r²SCAN single point (4 atoms, 14×14×14 k-mesh): 8 s on 4 vCPUs (AMD EPYC).", "Together these used 6.3 vCPU-minutes."]}}